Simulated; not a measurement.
{"material": "amorphous SiO₂/largely crystalline HfO₂ with an oxide layer of Bi, at 10.9×10¹⁴ cations/cm²", "family": "thinner and thicker dipole layers between amorphous silica and largely crystalline hafnia", "design": {"dopant": "Bi", "codopant": null, "share": 50, "cations": 12}, "added_cations_1e14_per_cm2": {"Bi": 10.88}, "method": "Learned potentials made this structure. NEP89 quenched the two films, and PET-MAD relaxed them, and then, with every mass set to 25 u, melted the middle of the stack at 5000 K, held it at 3200 K for 4.5 ps, cooled it to 1400 K in 9 ps and then to 100 K, and relaxed it. r²SCAN at 500 eV (PAW, Γ point, dipole correction) then relaxed it for up to 12 steps, towards 0.12 eV/Å. Atoms tagged 0 stayed where the potentials put them, and those tagged 2 moved as one body. The undoped stacks' and crystalline oxides' values were calculated beforehand in the DFT code, with the same PAW files. A threshold shift is the vacuum step of a blank, which is the same stack with a layer of HfO₂, less this stack's. The blank's layer has as many cations as this one. What HSE06 adds to the blank is taken from a blank with eight. No cell was tested for whether bonds still join the silica to the hafnia.", "check_against_measurements": "At this dose the method failed its check. With La, Al and Y, mean shifts from the blank were 0.37 V off, where predicting no shift gives 0.29, though the three came out in the measured order. From the stack with no layer, which wasn't the check's zero, they were 0.20 V off. The measured values were interpolated or scaled from other doses, and the other elements and quantities are unchecked at this one. No measured shift was compared for Bi.", "limits": "There is no silicon channel, gate metal or fixed charge, and the layer was put at the interface by hand. The potentials have no explicit long-range electrostatics. PET-MAD's energies favour large dipoles more than r²SCAN's do, so it probably exaggerates differences between layers. The slab's free faces can set its gap. The melt's height is fixed by an assumed volume for each oxide, which the added thickness mostly repeats.", "note": "This is one small glass. Its step scatters from glass to glass by 0.6 to 1.2 V, depending on the layer, so only the mean of many is a prediction. A state's shares are as the DFT code divides it among the atoms, and another division would give other shares.", "zero_of_the_shifts": "The blank only adds HfO₂ to HfO₂, which should shift nothing, yet its vacuum step lies 0.41 ± 0.05 V from that of the stack with no layer, for an unknown cause. So the zero of these shifts is unsure by about that much, and those from the blank were mostly more negative than the measured ones.", "threshold_shift_of_all_cells_V": {"mean": -0.987, "standard_error": 0.062, "cells": 127, "mean_from_the_stack_with_no_layer": -0.577}, "r2SCAN": {"vacuum_step_hafnia_less_silica_eV": 0.292, "slab_gap_eV": 3.002, "highest_filled_state_shares": {"O": 0.96, "Si": 0.0, "Hf": 0.04, "Bi": 0.0}, "lowest_empty_state_shares": {"O": 0.45, "Si": 0.01, "Hf": 0.04, "Bi": 0.5}, "threshold_shift_V": -2.009, "largest_force_left_eV_per_angstrom": 0.101, "dopants": {"Bi": {"effective_coordination_number": 4.08, "oxygen_bond_angstrom": 2.227, "share_of_its_oxygens_on_Si": 0.39, "share_of_its_oxygens_on_Hf": 0.45}}, "Si_O_Si_bridges": 42, "oxygens_on_one_Si": 12, "O_O_bonds": 0}, "structure_from_the_learned_potentials": {"cell_angstrom": [10.5, 10.5, 31.0], "elements": "O O Si O O O O O O Si Si Si Si O O Si O Si O O O Si Si O O Si O O Si O O O O Si O Si Si O O Si O O O O O O O O Si O O O Si O O O O Si Si Si Si O Si Si O O O O O Si O O Hf O O Hf O Hf Hf O O O Hf Hf O O Hf O Hf O Hf O O O Hf O Hf O O O O O Hf O O O O O O O O O O O O O O O O Hf O O Hf Hf O O O Hf O O Hf Hf O O O Hf O O Hf Hf O Hf Hf Hf O O O O O Bi O O Bi O O O Bi Bi O O O Bi Bi Bi O Bi Bi O Bi O Bi O O Bi", "tags": "110010010100100011101110111010101001111001101001011001010110000100111010212121212121211122222212111112212222111211112111111211222211222212212122111111111111111111111111111111", "positions_angstrom": [[1.794, 0.904, 13.926], [4.315, 8.684, 9.784], [0.344, 5.976, 6.104], [9.718, 9.804, 5.293], [4.432, 2.234, 10.046], [4.152, 6.838, 7.791], [7.251, 0.693, 5.177], [0.225, 8.014, 13.233], [0.529, 8.757, 7.411], [8.201, 9.235, 10.384], [0.458, 9.596, 8.783], [3.5, 6.407, 6.364], [5.686, 5.39, 11.875], [6.832, 5.11, 6.654], [0.654, 3.058, 7.836], [5.507, 4.121, 6.523], [7.131, 10.29, 9.658], [2.995, 9.236, 10.568], [7.91, 5.419, 9.08], [6.113, 8.684, 7.797], [1.703, 2.358, 10.066], [5.481, 3.389, 9.606], [8.178, 6.356, 10.38], [4.323, 5.068, 5.907], [3.118, 0.292, 10.965], [3.057, 1.903, 10.802], [5.75, 4.382, 13.146], [5.189, 3.599, 8.031], [0.451, 2.091, 9.103], [5.562, 2.706, 5.651], [7.167, 5.97, 11.591], [8.28, 10.356, 7.38], [7.985, 1.488, 12.012], [6.818, 10.139, 8.064], [4.544, 0.043, 5.261], [2.997, 2.003, 13.724], [6.462, 4.579, 14.616], [3.09, 7.29, 14.289], [9.696, 9.488, 9.816], [5.759, 1.071, 5.814], [3.595, 9.379, 7.411], [7.717, 7.808, 9.842], [6.984, 2.893, 9.996], [9.48, 6.137, 7.034], [2.949, 2.641, 12.22], [8.721, 3.647, 7.384], [3.735, 7.748, 5.402], [1.677, 9.011, 9.687], [0.486, 8.895, 5.777], [9.551, 2.196, 9.906], [9.706, 6.425, 10.832], [1.92, 6.02, 6.582], [4.563, 8.34, 8.215], [8.884, 3.836, 11.795], [1.916, 9.595, 5.332], [5.144, 4.681, 10.52], [0.292, 7.362, 5.208], [3.976, 7.775, 13.028], [8.31, 2.605, 10.893], [8.717, 0.44, 5.909], [3.476, 9.358, 5.783], [0.119, 4.393, 5.625], [10.071, 3.192, 6.62], [9.312, 3.918, 13.38], [9.642, 1.796, 5.907], [0.574, 0.648, 8.407], [4.662, 6.574, 12.217], [4.459, 1.262, 13.812], [6.309, 6.104, 15.134], [8.234, 5.179, 7.521], [7.957, 9.363, 11.977], [5.866, 0.78, 7.41], [6.649, 5.853, 24.296], [5.917, 8.645, 16.305], [4.9, 6.967, 24.005], [3.174, 8.638, 19.468], [6.648, 4.48, 25.768], [4.048, 4.204, 21.433], [1.402, 3.19, 25.396], [10.188, 7.687, 18.851], [3.151, 4.481, 25.767], [6.849, 0.231, 22.134], [8.4, 8.44, 25.392], [8.58, 1.906, 19.306], [1.403, 9.695, 23.81], [5.985, 3.489, 15.717], [8.482, 4.763, 21.702], [8.276, 5.778, 19.942], [3.149, 5.853, 24.294], [3.149, 9.73, 25.768], [10.15, 0.607, 24.292], [10.15, 4.483, 25.769], [3.15, 2.04, 25.823], [6.65, 7.29, 25.821], [1.86, 1.874, 19.314], [1.401, 4.444, 23.812], [6.326, 6.553, 20.14], [2.589, 8.447, 21.444], [6.717, 5.71, 22.06], [5.197, 2.628, 21.448], [10.437, 8.44, 21.662], [8.398, 4.445, 23.814], [8.4, 3.189, 25.396], [7.646, 3.074, 17.872], [10.15, 2.041, 25.82], [3.149, 7.289, 25.819], [4.9, 1.718, 24.006], [10.15, 7.292, 25.82], [5.008, 5.013, 19.965], [0.409, 7.397, 16.126], [7.251, 8.339, 20.646], [8.398, 9.694, 23.808], [8.464, 8.324, 17.043], [10.099, 0.475, 22.165], [6.474, 1.332, 19.548], [8.523, 3.013, 20.912], [8.399, 6.969, 24.005], [2.988, 5.797, 22.184], [0.017, 2.182, 18.834], [8.82, 6.449, 18.114], [3.117, 0.588, 22.14], [10.211, 5.688, 22.12], [8.572, 9.519, 21.653], [6.65, 0.604, 24.296], [8.909, 10.356, 19.788], [5.78, 1.025, 16.885], [10.149, 9.733, 25.762], [1.401, 8.44, 25.392], [4.9, 9.691, 23.811], [1.401, 1.721, 24.005], [1.361, 6.564, 17.724], [1.346, 6.815, 21.528], [4.901, 4.442, 23.811], [6.651, 2.039, 25.822], [6.65, 9.731, 25.767], [4.9, 8.437, 25.395], [8.347, 0.547, 17.489], [8.4, 1.72, 24.005], [3.15, 0.604, 24.297], [1.339, 10.041, 21.759], [1.4, 6.97, 24.004], [5.07, 0.734, 21.4], [10.149, 5.855, 24.297], [4.901, 3.188, 25.394], [9.57, 10.12, 14.884], [4.443, 10.275, 19.691], [4.893, 7.704, 19.199], [2.021, 6.689, 19.674], [2.596, 3.239, 20.504], [6.22, 0.197, 12.331], [1.693, 10.382, 19.74], [9.86, 2.495, 13.965], [7.692, 1.845, 15.873], [10.251, 5.25, 17.654], [5.035, 8.917, 13.461], [2.532, 5.15, 16.974], [10.255, 0.596, 13.122], [10.032, 9.618, 17.875], [8.051, 4.274, 14.346], [2.558, 8.303, 17.61], [6.745, 6.287, 18.042], [5.062, 6.732, 16.801], [7.924, 8.575, 14.94], [6.513, 9.84, 18.587], [6.753, 0.032, 14.501], [1.414, 8.63, 14.861], [0.806, 6.335, 12.156], [10.434, 5.048, 13.555], [1.511, 3.476, 16.286], [2.891, 8.414, 11.951], [4.651, 10.249, 15.379], [2.692, 2.193, 17.592], [2.904, 3.207, 14.777], [5.528, 2.856, 18.112]]}, "structure_after_r2SCAN": {"cell_angstrom": [10.5, 10.5, 31.0], "elements": "O O Si O O O O O O Si Si Si Si O O Si O Si O O O Si Si O O Si O O Si O O O O Si O Si Si O O Si O O O O O O O O Si O O O Si O O O O Si Si Si Si O Si Si O O O O O Si O O Hf O O Hf O Hf Hf O O O Hf Hf O O Hf O Hf O Hf O O O Hf O Hf O O O O O Hf O O O O O O O O O O O O O O O O Hf O O Hf Hf O O O Hf O O Hf Hf O O O Hf O O Hf Hf O Hf Hf Hf O O O O O Bi O O Bi O O O Bi Bi O O O Bi Bi Bi O Bi Bi O Bi O Bi O O Bi", "tags": "110010010100100011101110111010101001111001101001011001010110000100111010212121212121211122222212111112212222111211112111111211222211222212212122111111111111111111111111111111", "positions_angstrom": [[1.884, 0.935, 13.87], [4.319, 8.67, 9.775], [0.344, 5.976, 6.104], [9.718, 9.804, 5.293], [4.541, 2.126, 9.995], [4.152, 6.838, 7.791], [7.251, 0.693, 5.177], [0.304, 8.052, 13.16], [0.529, 8.757, 7.411], [8.198, 9.231, 10.371], [0.458, 9.596, 8.783], [3.5, 6.407, 6.364], [5.712, 5.33, 11.861], [6.832, 5.11, 6.654], [0.654, 3.058, 7.836], [5.507, 4.121, 6.523], [7.134, 10.295, 9.649], [3.003, 9.213, 10.566], [7.914, 5.427, 9.069], [6.113, 8.684, 7.797], [1.816, 2.343, 9.992], [5.545, 3.333, 9.589], [8.174, 6.372, 10.365], [4.323, 5.068, 5.907], [3.139, 0.26, 10.966], [3.149, 1.864, 10.754], [5.83, 4.302, 13.106], [5.189, 3.599, 8.031], [0.508, 2.089, 9.107], [5.562, 2.706, 5.651], [7.168, 5.966, 11.565], [8.28, 10.356, 7.38], [8.035, 1.497, 12.009], [6.818, 10.139, 8.064], [4.544, 0.043, 5.261], [3.109, 2.006, 13.663], [6.542, 4.558, 14.572], [3.172, 7.278, 14.262], [9.687, 9.471, 9.782], [5.759, 1.071, 5.814], [3.595, 9.379, 7.411], [7.69, 7.815, 9.822], [7.07, 2.882, 9.938], [9.48, 6.137, 7.034], [3.084, 2.629, 12.151], [8.721, 3.647, 7.384], [3.735, 7.748, 5.402], [1.677, 9.006, 9.69], [0.486, 8.895, 5.777], [9.64, 2.196, 9.947], [9.702, 6.476, 10.797], [1.92, 6.02, 6.582], [4.563, 8.34, 8.215], [8.914, 3.868, 11.761], [1.916, 9.595, 5.332], [5.176, 4.603, 10.513], [0.292, 7.362, 5.208], [4.048, 7.739, 12.988], [8.365, 2.607, 10.892], [8.717, 0.44, 5.909], [3.476, 9.358, 5.783], [0.119, 4.393, 5.625], [10.071, 3.192, 6.62], [9.387, 3.947, 13.335], [9.642, 1.796, 5.907], [0.574, 0.648, 8.407], [4.654, 6.488, 12.186], [4.55, 1.238, 13.789], [6.377, 6.111, 14.989], [8.234, 5.179, 7.521], [7.987, 9.354, 11.958], [5.866, 0.78, 7.41], [6.835, 5.675, 24.155], [6.016, 8.598, 16.222], [5.086, 6.789, 23.864], [3.347, 8.513, 19.362], [6.834, 4.302, 25.627], [4.253, 4.064, 21.298], [1.588, 3.012, 25.255], [10.342, 7.585, 18.7], [3.337, 4.303, 25.626], [7.03, 0.05, 21.989], [8.586, 8.262, 25.25], [8.765, 1.789, 19.198], [1.589, 9.517, 23.668], [6.085, 3.522, 15.722], [8.67, 4.617, 21.57], [8.457, 5.614, 19.792], [3.335, 5.675, 24.152], [3.335, 9.552, 25.627], [10.336, 0.429, 24.151], [10.336, 4.305, 25.627], [3.336, 1.862, 25.681], [6.836, 7.112, 25.68], [2.062, 1.709, 19.169], [1.587, 4.266, 23.671], [6.518, 6.409, 20.016], [2.763, 8.297, 21.325], [6.889, 5.555, 21.911], [5.399, 2.493, 21.344], [10.609, 8.289, 21.53], [8.584, 4.267, 23.672], [8.586, 3.011, 25.254], [7.801, 3.002, 17.814], [10.336, 1.864, 25.679], [3.335, 7.111, 25.677], [5.086, 1.54, 23.864], [10.336, 7.115, 25.678], [5.221, 4.827, 19.794], [0.555, 7.442, 16.039], [7.464, 8.2, 20.452], [8.584, 9.516, 23.667], [8.586, 8.247, 16.915], [10.273, 0.318, 22.009], [6.665, 1.222, 19.463], [8.748, 2.862, 20.817], [8.585, 6.791, 23.863], [3.18, 5.638, 22.029], [0.218, 2.052, 18.723], [8.968, 6.346, 17.985], [3.289, 0.44, 21.998], [10.398, 5.531, 21.973], [8.77, 9.366, 21.531], [6.836, 0.426, 24.154], [9.059, 10.226, 19.641], [5.929, 0.995, 16.795], [10.335, 9.555, 25.62], [1.587, 8.262, 25.251], [5.086, 9.513, 23.67], [1.587, 1.543, 23.864], [1.512, 6.497, 17.592], [1.526, 6.665, 21.411], [5.087, 4.264, 23.669], [6.837, 1.862, 25.68], [6.836, 9.553, 25.626], [5.086, 8.259, 25.253], [8.505, 0.488, 17.365], [8.586, 1.543, 23.863], [3.336, 0.426, 24.155], [1.52, 9.89, 21.631], [1.586, 6.792, 23.862], [5.249, 0.605, 21.304], [10.335, 5.677, 24.155], [5.087, 3.011, 25.253], [9.665, 10.136, 14.802], [4.628, 10.154, 19.579], [5.062, 7.57, 19.158], [2.152, 6.576, 19.535], [2.835, 3.077, 20.333], [6.247, 0.191, 12.339], [1.868, 10.22, 19.599], [10.005, 2.542, 13.878], [7.791, 1.824, 15.818], [10.394, 5.186, 17.427], [5.114, 8.883, 13.368], [2.666, 5.047, 16.896], [10.349, 0.626, 13.073], [10.176, 9.523, 17.723], [8.132, 4.253, 14.317], [2.792, 8.174, 17.472], [6.894, 6.214, 17.903], [5.178, 6.674, 16.712], [8.01, 8.561, 14.839], [6.722, 9.712, 18.542], [6.825, -0.003, 14.448], [1.544, 8.658, 14.766], [0.838, 6.368, 12.079], [10.472, 5.116, 13.497], [1.646, 3.378, 16.215], [2.927, 8.37, 11.931], [4.763, 10.251, 15.419], [2.855, 2.016, 17.433], [3.017, 3.244, 14.672], [5.679, 2.796, 18.117]]}, "run_times": ["melt and quench of 2 cells with the learned potential PET-MAD, 64 runs (174 atoms): 2,103 to 5,799 s each on 4 vCPUs (AMD EPYC, Intel Xeon).", "r²SCAN relaxation, 127 runs (174 atoms): 125 to 728 s each on 16 vCPUs (AMD EPYC, Intel Xeon).", "HSE06 single point, 4 runs (174 atoms): 515 to 901 s each on 16 vCPUs (AMD EPYC)."]}